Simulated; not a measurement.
{"formula": "BaAu4Ga2Al", "space_group": "R-3m", "property": "orbital make-up of the electronic states", "method": {"name": "r²SCAN, with Löwdin's projections of the states", "program": "our DFT code", "known_error": "In our tests on 61 crystals, our DFT code and VASP agreed within 0.05 eV on a centre and 1 point on a share nine times in ten, but another choice of orbitals often changes a share by 10 to 60% of itself, and typically moves a centre by 0.1 eV, or by 0.3 for an early metal's d and 0.7 for a metal's p."}, "notes": ["Our DFT code projects the states on free atoms' orbitals, made orthogonal by Löwdin's method, and our own script averages over energy, so counts and shares are approximate.", "A shell's centre is the mean energy of the middle 80% of its filled states, over all its element's atoms, and its marks are the means around their 10% and 90% points. Its count includes its share of the bonds, so a formally empty shell has one too.", "Energies are from the Fermi level, and states are counted down to −12 eV, or −17 for Ba 5p, Ga 4s, Ga 4p and Al 3p. A shell may have gaps between its marks, so its centre is a mean and needn't be a level. Weight in a distant band can pull a mark far out, and the centre too.", "Densities of states are of both spins, and are converged to about 5%, except beside narrow peaks and in dips. Those at the Fermi level are averaged over about 0.1 eV, so beside a steep edge they take in its tail.", "The rest of the states lies in shells that aren't named, such as most elements' outer s, or in no orbital, as between the atoms. Most metals' empty p shells aren't projected on, so their neighbours' counts and shares take in part of that weight.", "The empty d shell of Ba is projected on for the shares, and not for the counts.", "The d shell of Ba is wide enough to take in part of the neighbours' states, so its weight at the Fermi level can be too high.", "These states are calculated without spin–orbit coupling, which would split Au 5d and Ba 5p."], "structure": {"cell": {"a": 4.469, "c": 29.408}, "sites": [["Ba", "3a", 0, 0, 0], ["Au", "6c", 0, 0, 0.1427], ["Au", "6c", 0, 0, 0.4115], ["Ga", "6c", 0, 0, 0.247], ["Al", "3b", 0, 0, 0.5]], "relaxed_in": "r²SCAN", "starting_structure": "a calculated one from the Alexandria database"}, "values": {"filled_shells": {"Ba 5p": {"electrons_per_atom": 6.0, "centre_eV": -13.77, "lower_mark_eV": -14.0, "upper_mark_eV": -13.3}, "Au 5d": {"electrons_per_atom": 9.6, "centre_eV": -5.14, "lower_mark_eV": -6.6, "upper_mark_eV": -3.6}, "Ga 4s": {"electrons_per_atom": 1.5, "centre_eV": -6.08, "lower_mark_eV": -8.9, "upper_mark_eV": -1.3}, "Ga 4p": {"electrons_per_atom": 2.4, "centre_eV": -3.34, "lower_mark_eV": -7.5, "upper_mark_eV": -0.5}, "Al 3p": {"electrons_per_atom": 2.3, "centre_eV": -4.76, "lower_mark_eV": -8.5, "upper_mark_eV": -0.7}}, "states_at_the_fermi_level_per_eV_per_atom": 0.28, "mean_states_per_eV_per_atom_in_ranges_from_the_fermi_level": {"−1.5 to 0 eV": 0.34, "−0.3 to 0 eV": 0.3, "0 to 0.3 eV": 0.3, "0 to 1.5 eV": 0.35}, "shares_at_the_fermi_level_percent": {"Ga 4p": 26, "Ba 5d": 20, "Au 5d": 13, "Al 3p": 12, "Ga 4s": 8, "the rest": 22}, "states_at_the_fermi_level_per_eV_per_atom_of_its_element": {"Ba 5d": 0.45, "Au 5d": 0.072, "Ga 4s": 0.087, "Ga 4p": 0.3, "Al 3p": 0.26}}, "ground_state": {"method": "r²SCAN", "program": "our DFT code", "energy_above_hull_meV_per_atom": 106, "magnetic_order": "none"}, "notes_on_the_results": {"notes": ["Within 1.5 eV of the Fermi level the density of states, per eV and atom and averaged over about 0.1 eV, is highest (0.44) at +0.95 eV. Within 1.5 eV of the Fermi level it is lowest (0.28) at the Fermi level."]}, "run_times": {"this_property": ["Our DFT code, r²SCAN single point with density of states, 2 runs (8 atoms, 9×9×9 k-mesh, 17×17×17 k-mesh for the density of states): 18 to 55 s each on 16 vCPUs.", "Of these, the runs added for the analysis of the shells (methods run: r²SCAN) used 4.8 vCPU-minutes.", "Of these, the runs added for the analysis of the Fermi level (methods run: r²SCAN) used 15 vCPU-minutes.", "A calculation may also rest on runs that weren't added for it."]}}